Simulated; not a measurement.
{"formula": "MnCl2·H2O", "space_group": "Pnma", "property": "relaxed structure and formation energy", "method": {"name": "r²SCAN+U+rVV10 (U = 1.7 eV on Mn)", "program": "dft", "known_error": "On molecular and organic crystals with hydrogen in our tests, none with a Hubbard U, it put 14 formation energies 0.1 eV per atom below their measured enthalpies, and made volumes 5% too small, on average. Its competing phases and elements may have used one too. Put on one zero, their energies agreed within 0.13 meV per atom in nine of ten, but about one magnetic run in fifty ended in another state."}, "notes": ["A learned potential took the relaxation's first steps, and DFT finished it. No distortion of lower symmetry was looked for, except any that an order of spins or orbitals brings, so the crystal may be unstable against one.", "The hull is built from a list of measured and predicted phases of these elements, in the same method. Most of those were relaxed by a learned potential and then loosely by DFT, which in a few left the potential's cell as it was.", "The energies of the metals with a U, and of O₂, F₂ and Cl₂, each have a shift that is fitted to measured formation enthalpies.", "The formation energy leaves out zero-point energy, which matters with so much hydrogen.", "A label such as H1 counts that element's sites, in the structure's order.", "The formation energy is relative to Mn's fitted energy, O₂'s fitted energy, H₂ molecules and Cl₂'s fitted energy.", "Our list of phases has no other structure of this formula, so none was compared.", "In our tests on five chlorides and bromides, the gap in r²SCAN with a U was up to 1.5 eV too narrow.", "r²SCAN+U+rVV10 can choose the wrong magnetic order, or give one to a crystal that really has none."], "caution": "Some of these results are doubtful; see the notes after them.", "values": {"formation_energy_eV_per_atom": -1.381, "energy_above_hull_meV_per_atom": 0, "band_gap_eV": 4.12, "gap_is_direct": false, "least_direct_gap_eV": 4.15, "density_g_per_cm3": 2.56, "volume_Å3_per_atom": 15.54, "magnetic_order": "antiferromagnetic", "kind_of_order_is_decided_in_this_method": false, "net_moment_μB_per_formula_unit": 0.0, "dimensions_of_bonding": 1, "is_polar": false, "nearest_neighbours_Å": {"O–H": 0.97, "Mn–O": 2.1, "H–Cl": 2.23, "Mn–Cl": 2.51}, "neighbours": {"Mn": "1 O at 2.10 Å and 5 Cl (2 at 2.51, 1 at 2.57 and 2 at 2.59 Å) [MnOCl₅ octahedron, angles 85 to 94°]", "O": "2 H at 0.97 Å (109° apart) and 1 Mn at 2.10 Å", "H1": "1 O at 0.97 Å, facing 1 Cl at 2.23 Å (O–H···Cl 163°)", "H2": "1 O at 0.97 Å, facing 1 Cl at 2.23 Å (O–H···Cl 168°)", "Cl1": "2 H at 2.23 Å (bonded to other atoms) and 2 Mn at 2.51 Å (Mn–Cl–Mn 94°)", "Cl2": "3 Mn (1 at 2.57 and 2 at 2.59 Å)"}, "shortest_distances_of_other_pairs_Å": {"Mn–Mn": 3.67}, "lowest_mixture_of_other_formulas": [{"formula": "MnCl2·2H2O", "space_group": "C2/m", "share_of_atoms": 0.75, "formation_energy_eV_per_atom": -1.288, "structure_is_from": "the Materials Project"}, {"formula": "MnCl2", "space_group": "R-3m", "share_of_atoms": 0.25, "formation_energy_eV_per_atom": -1.635, "structure_is_from": "the Materials Project"}], "energy_above_that_mixture_meV_per_atom": -6}, "measured": ["Measured at 298 K: a = 9.034 Å, b = 3.687 Å and c = 11.536 Å (Pagola et al., Inorganic Chemistry, 2013; COD 4336801). That crystal had deuterium in place of hydrogen. The relaxed volume is 2.9% smaller. In the measured cell, the relaxed fractional coordinates put every atom within 0.08 Å of its measured place.", "The measured magnetic order is antiferromagnetic, down to about 0.5 K, from the heat capacity (Lukin et al., Journal of Applied Physics, 1991).", "The measured Néel temperature is 2.18 K, from the heat capacity (Lukin et al., Journal of Applied Physics, 1991).", "A real order can be non-collinear, or repeat over a longer distance than any of the few arrangements that are calculated.", "Measured: formation enthalpy -789.6 kJ/mol for MnH2Cl2O (298 K, quoted from the National Bureau of Standards tables).", "Measured: volume 16.02 Å³/atom (298 K, diffraction).", "Measured: volume 16.01 Å³/atom (298 K, diffraction)."], "structure": {"cell": {"a": 8.957, "b": 3.669, "c": 11.35}, "sites": [["Mn", "4c", 0.1835, 0.25, 0.0193], ["O", "4c", 0.34, 0.25, 0.1571], ["H", "4c", 0.3139, 0.25, 0.2402], ["H", "4c", 0.448, 0.25, 0.1494], ["Cl", "4c", 0.1856, 0.25, 0.4084], ["Cl", "4c", 0.4657, 0.25, 0.6287]], "relaxed_in": "r²SCAN+U+rVV10 (U = 1.7 eV on Mn)", "before_relaxation": {"source": "a measured one, of the deuterated compound, from the Crystallography Open Database", "space_group": "Pnma", "cell": {"a": 9.034, "b": 3.687, "c": 11.536}, "sites": [["Mn", "4c", 0.1831, 0.25, 0.0185], ["O", "4c", 0.3377, 0.25, 0.1526], ["H", "4c", 0.3152, 0.25, 0.2338], ["H", "4c", 0.4437, 0.25, 0.1493], ["Cl", "4c", 0.1894, 0.25, 0.4115], ["Cl", "4c", 0.4655, 0.25, 0.6255]]}}, "notes_on_the_results": {"notes": ["The lowest orders that were compared lie within 1 meV per magnetic atom of each other, so in this method the crystal would order only below about 10 K, if at all, unless other pairs of spins couple more strongly.", "Through its 1 O and 5 Cl, Mn shares edges with 4 Mn.", "The strongest bonds, judged by their lengths, form chains, and the shortest contact between those is H–Cl at 2.23 Å. Between atoms other than H it is O–Cl at 3.17 Å.", "The relaxed crystal is itself among the listed phases, and the Materials Project or the COD lists a sample in its space group.", "The magnetic order is undecided, since the lowest states are too close to rank with confidence.", "The gap depends on the order: in r²SCAN+U+rVV10 and on the same k-points, another state, with a net moment of 5.0 μB per formula unit, has a gap that is 0.05 eV narrower.", "Occupations of the d shells' natural orbitals, out of 1 for each spin, with U = 1.7 eV on Mn: Mn, majority 1.00 × 4, 0.99 and minority 0.09 × 2, 0.03, 0.02 × 2.", "The band gap is indirect, from the zone-boundary point k = (0.5, 0, 0) to Γ. The least direct gap lies at the zone-boundary point k = (0, 0, 0.5). Here k is in the reciprocal axes of the conventional cell."]}, "run_times": {"relaxation_and_ground_state": ["r²SCAN+U+rVV10 single point, 4 runs (24 atoms, 24 k-points, spin-polarised): from 18 s to 25 s (light settings) on 4 vCPUs (AMD EPYC), summing to 82 s.", "r²SCAN+U+rVV10 single point, 11 runs (spin-polarised, light settings): from 7 s (24 atoms, 36 k-points) to 15 s (48 atoms, 16 k-points) on 16 vCPUs (AMD EPYC), summing to 2.0 min.", "r²SCAN+U+rVV10 relaxation, 4 runs (24 atoms, spin-polarised): from 15 s to 36 s (both of those: 120 k-points, 2 steps) on 16 vCPUs (AMD EPYC), summing to 92 s.", "r²SCAN+U+rVV10 single point with band energies, 2 runs (24 atoms, 120 k-points, spin-polarised): 22 s (bands at 33 k-points) and 25 s (bands at 68 k-points) on 16 vCPUs (AMD EPYC).", "Together these used 74 vCPU-minutes."]}}